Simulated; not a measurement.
{"series": "dissociative adsorption, as the strain changes (reaction: PH₃(g) → PH₂* + H*; crystal: Si; face: (001)-2×1; cover of the other sites: none; at the two atoms of one dimer (bare Si and bare Si))", "what_changes": "the strain", "about": "These values are gathered from the members' own records, and the series may have further members that aren't given here. A pair of members is compared in the methods that have both. The methods disagree on it if two put it in opposite orders, each by more than any stated margin, and it's otherwise too close to tell if one is within that margin. Signs are counted likewise. A percentage is null where the mean size is within the margin. Agreement between methods doesn't show that they're right.", "quantities": [{"quantity": "the barrier from the lowest earlier minimum on the surface to the saddle, in eV", "methods_and_checks": ["Plane-wave PAW DFT on slabs in the DFT code, with no zero-point terms. A learned potential proposed the structures, r²SCAN+rVV10 converged them, and any other method is a single point on those. This sort of step missed our check against measurements. Against 3 measured activation energies of hydrides' and HCl's sticking on Si(001) and Ge(001), with zero-point terms added and the lowest of our mechanisms for each, r²SCAN+rVV10 was off by 0.33 eV on average (98% of their mean size), and too low in each. On the same structures the error was 0.26 eV (77%) in HSE06-D3(BJ), 0.21 eV (62%) in rev-vdW-DF2, 0.19 eV (57%) in RPBE. An apparent activation energy of sticking is only a rough measure of the saddle's energy from the gas. RPBE has no dispersion term, so can put a state that dispersion binds, as it does a large adsorbed molecule, far too high. The methods' agreement is therefore also counted without it."], "members": [{"member": "strained by −3.0% in its plane", "r²SCAN+rVV10": 0.78, "HSE06-D3(BJ)": 0.89, "rev-vdW-DF2": 0.75, "RPBE": 0.72}, {"member": "strained by −1.5% in its plane", "r²SCAN+rVV10": 0.74, "HSE06-D3(BJ)": 0.84, "rev-vdW-DF2": 0.72, "RPBE": 0.68}, {"member": "none", "r²SCAN+rVV10": 0.71, "HSE06-D3(BJ)": 0.79, "rev-vdW-DF2": 0.69, "RPBE": 0.67}, {"member": "strained by +1.5% in its plane", "r²SCAN+rVV10": 0.68, "HSE06-D3(BJ)": 0.75, "rev-vdW-DF2": 0.65, "RPBE": 0.63}, {"member": "strained by +3.0% in its plane", "r²SCAN+rVV10": 0.65, "HSE06-D3(BJ)": 0.71, "rev-vdW-DF2": 0.63, "RPBE": 0.6}], "agreement": {"margin": 0.03, "all methods but RPBE": {"on_each_member's_sign": {"agree": 5, "disagree": 0}, "on_each_pair's_order": {"agree": 6, "disagree": 0, "too_close_to_tell": 4}}, "all methods": {"on_each_member's_sign": {"agree": 5, "disagree": 0}, "on_each_pair's_order": {"agree": 6, "disagree": 0, "too_close_to_tell": 4}}, "HSE06-D3(BJ) against r²SCAN+rVV10": {"on_each_member's_sign": {"agree": 5, "disagree": 0}, "on_each_pair's_order": {"agree": 7, "disagree": 0, "too_close_to_tell": 3}, "mean_difference": 0.084, "mean_absolute_difference_as_percent_of_the_mean_size": 11.8, "mean_absolute_difference_in_changes_between_members_as_percent_of_their_mean_size": 40.6}, "rev-vdW-DF2 against r²SCAN+rVV10": {"on_each_member's_sign": {"agree": 5, "disagree": 0}, "on_each_pair's_order": {"agree": 6, "disagree": 0, "too_close_to_tell": 4}, "mean_difference": -0.024, "mean_absolute_difference_as_percent_of_the_mean_size": 3.4, "mean_absolute_difference_in_changes_between_members_as_percent_of_their_mean_size": 9.4}, "RPBE against r²SCAN+rVV10": {"on_each_member's_sign": {"agree": 5, "disagree": 0}, "on_each_pair's_order": {"agree": 7, "disagree": 0, "too_close_to_tell": 3}, "mean_difference": -0.052, "mean_absolute_difference_as_percent_of_the_mean_size": 7.3, "mean_absolute_difference_in_changes_between_members_as_percent_of_their_mean_size": 15.6}}}, {"quantity": "the largest rise on the whole way from the reactants to the products, any desorption included, in eV", "methods_and_checks": ["Plane-wave PAW DFT on slabs in the DFT code, with no zero-point terms. A learned potential proposed the structures, r²SCAN+rVV10 converged them, and any other method is a single point on those. This sort of step missed our check against measurements. Against 3 measured activation energies of hydrides' and HCl's sticking on Si(001) and Ge(001), with zero-point terms added and the lowest of our mechanisms for each, r²SCAN+rVV10 was off by 0.33 eV on average (98% of their mean size), and too low in each. On the same structures the error was 0.26 eV (77%) in HSE06-D3(BJ), 0.21 eV (62%) in rev-vdW-DF2, 0.19 eV (57%) in RPBE. An apparent activation energy of sticking is only a rough measure of the saddle's energy from the gas. RPBE has no dispersion term, so can put a state that dispersion binds, as it does a large adsorbed molecule, far too high. The methods' agreement is therefore also counted without it."], "members": [{"member": "strained by −3.0% in its plane", "r²SCAN+rVV10": 0.78, "HSE06-D3(BJ)": 0.89, "rev-vdW-DF2": 0.75, "RPBE": 0.72}, {"member": "strained by −1.5% in its plane", "r²SCAN+rVV10": 0.74, "HSE06-D3(BJ)": 0.84, "rev-vdW-DF2": 0.72, "RPBE": 0.68}, {"member": "none", "r²SCAN+rVV10": 0.71, "HSE06-D3(BJ)": 0.79, "rev-vdW-DF2": 0.69, "RPBE": 0.67}, {"member": "strained by +1.5% in its plane", "r²SCAN+rVV10": 0.68, "HSE06-D3(BJ)": 0.75, "rev-vdW-DF2": 0.65, "RPBE": 0.63}, {"member": "strained by +3.0% in its plane", "r²SCAN+rVV10": 0.65, "HSE06-D3(BJ)": 0.71, "rev-vdW-DF2": 0.63, "RPBE": 0.6}], "agreement": {"margin": 0.03, "all methods but RPBE": {"on_each_member's_sign": {"agree": 5, "disagree": 0}, "on_each_pair's_order": {"agree": 6, "disagree": 0, "too_close_to_tell": 4}}, "all methods": {"on_each_member's_sign": {"agree": 5, "disagree": 0}, "on_each_pair's_order": {"agree": 6, "disagree": 0, "too_close_to_tell": 4}}, "HSE06-D3(BJ) against r²SCAN+rVV10": {"on_each_member's_sign": {"agree": 5, "disagree": 0}, "on_each_pair's_order": {"agree": 7, "disagree": 0, "too_close_to_tell": 3}, "mean_difference": 0.084, "mean_absolute_difference_as_percent_of_the_mean_size": 11.8, "mean_absolute_difference_in_changes_between_members_as_percent_of_their_mean_size": 40.6}, "rev-vdW-DF2 against r²SCAN+rVV10": {"on_each_member's_sign": {"agree": 5, "disagree": 0}, "on_each_pair's_order": {"agree": 6, "disagree": 0, "too_close_to_tell": 4}, "mean_difference": -0.024, "mean_absolute_difference_as_percent_of_the_mean_size": 3.4, "mean_absolute_difference_in_changes_between_members_as_percent_of_their_mean_size": 9.4}, "RPBE against r²SCAN+rVV10": {"on_each_member's_sign": {"agree": 5, "disagree": 0}, "on_each_pair's_order": {"agree": 7, "disagree": 0, "too_close_to_tell": 3}, "mean_difference": -0.052, "mean_absolute_difference_as_percent_of_the_mean_size": 7.3, "mean_absolute_difference_in_changes_between_members_as_percent_of_their_mean_size": 15.6}}}, {"quantity": "the saddle's energy from the gas, in eV", "methods_and_checks": ["Plane-wave PAW DFT on slabs in the DFT code, with no zero-point terms. A learned potential proposed the structures, r²SCAN+rVV10 converged them, and any other method is a single point on those. This sort of step missed our check against measurements. Against 3 measured activation energies of hydrides' and HCl's sticking on Si(001) and Ge(001), with zero-point terms added and the lowest of our mechanisms for each, r²SCAN+rVV10 was off by 0.33 eV on average (98% of their mean size), and too low in each. On the same structures the error was 0.26 eV (77%) in HSE06-D3(BJ), 0.21 eV (62%) in rev-vdW-DF2, 0.19 eV (57%) in RPBE. An apparent activation energy of sticking is only a rough measure of the saddle's energy from the gas. RPBE has no dispersion term, so can put a state that dispersion binds, as it does a large adsorbed molecule, far too high. The methods' agreement is therefore also counted without it."], "members": [{"member": "strained by −3.0% in its plane", "r²SCAN+rVV10": -0.52, "HSE06-D3(BJ)": -0.57, "rev-vdW-DF2": -0.38, "RPBE": 0.04}, {"member": "strained by −1.5% in its plane", "r²SCAN+rVV10": -0.56, "HSE06-D3(BJ)": -0.6, "rev-vdW-DF2": -0.42, "RPBE": -0.01}, {"member": "none", "r²SCAN+rVV10": -0.59, "HSE06-D3(BJ)": -0.63, "rev-vdW-DF2": -0.45, "RPBE": -0.04}, {"member": "strained by +1.5% in its plane", "r²SCAN+rVV10": -0.62, "HSE06-D3(BJ)": -0.66, "rev-vdW-DF2": -0.49, "RPBE": -0.1}, {"member": "strained by +3.0% in its plane", "r²SCAN+rVV10": -0.64, "HSE06-D3(BJ)": -0.68, "rev-vdW-DF2": -0.51, "RPBE": -0.14}], "agreement": {"margin": 0.03, "all methods but RPBE": {"on_each_member's_sign": {"agree": 5, "disagree": 0}, "on_each_pair's_order": {"agree": 6, "disagree": 0, "too_close_to_tell": 4}}, "all methods": {"on_each_member's_sign": {"agree": 3, "disagree": 1, "too_close_to_tell": 1}, "on_each_pair's_order": {"agree": 6, "disagree": 0, "too_close_to_tell": 4}}, "HSE06-D3(BJ) against r²SCAN+rVV10": {"on_each_member's_sign": {"agree": 5, "disagree": 0}, "on_each_pair's_order": {"agree": 6, "disagree": 0, "too_close_to_tell": 4}, "mean_difference": -0.042, "mean_absolute_difference_as_percent_of_the_mean_size": 7.2, "mean_absolute_difference_in_changes_between_members_as_percent_of_their_mean_size": 6.7}, "rev-vdW-DF2 against r²SCAN+rVV10": {"on_each_member's_sign": {"agree": 5, "disagree": 0}, "on_each_pair's_order": {"agree": 7, "disagree": 0, "too_close_to_tell": 3}, "mean_difference": 0.136, "mean_absolute_difference_as_percent_of_the_mean_size": 23.2, "mean_absolute_difference_in_changes_between_members_as_percent_of_their_mean_size": 10.0}, "RPBE against r²SCAN+rVV10": {"on_each_member's_sign": {"agree": 3, "disagree": 1, "too_close_to_tell": 1}, "on_each_pair's_order": {"agree": 7, "disagree": 0, "too_close_to_tell": 3}, "mean_difference": 0.536, "mean_absolute_difference_as_percent_of_the_mean_size": 91.5, "mean_absolute_difference_in_changes_between_members_as_percent_of_their_mean_size": 50.0}}}, {"quantity": "the adsorption energy, in eV", "methods_and_checks": ["Plane-wave PAW DFT on slabs in the DFT code, with no zero-point terms. A learned potential proposed the structures, r²SCAN+rVV10 converged them, and any other method is a single point on those. This sort of step missed our check against measurements. Against 3 measured activation energies of hydrides' and HCl's sticking on Si(001) and Ge(001), with zero-point terms added and the lowest of our mechanisms for each, r²SCAN+rVV10 was off by 0.33 eV on average (98% of their mean size), and too low in each. On the same structures the error was 0.26 eV (77%) in HSE06-D3(BJ), 0.21 eV (62%) in rev-vdW-DF2, 0.19 eV (57%) in RPBE. An apparent activation energy of sticking is only a rough measure of the saddle's energy from the gas. RPBE has no dispersion term, so can put a state that dispersion binds, as it does a large adsorbed molecule, far too high. The methods' agreement is therefore also counted without it."], "members": [{"member": "strained by −3.0% in its plane", "r²SCAN+rVV10": -1.3, "HSE06-D3(BJ)": -1.47, "rev-vdW-DF2": -1.14, "RPBE": -0.68}, {"member": "strained by −1.5% in its plane", "r²SCAN+rVV10": -1.3, "HSE06-D3(BJ)": -1.45, "rev-vdW-DF2": -1.14, "RPBE": -0.69}, {"member": "none", "r²SCAN+rVV10": -1.3, "HSE06-D3(BJ)": -1.42, "rev-vdW-DF2": -1.14, "RPBE": -0.71}, {"member": "strained by +1.5% in its plane", "r²SCAN+rVV10": -1.3, "HSE06-D3(BJ)": -1.41, "rev-vdW-DF2": -1.14, "RPBE": -0.73}, {"member": "strained by +3.0% in its plane", "r²SCAN+rVV10": -1.29, "HSE06-D3(BJ)": -1.39, "rev-vdW-DF2": -1.13, "RPBE": -0.74}], "agreement": {"margin": 0.03, "all methods but RPBE": {"on_each_member's_sign": {"agree": 5, "disagree": 0}, "on_each_pair's_order": {"agree": 0, "disagree": 0, "too_close_to_tell": 10}}, "all methods": {"on_each_member's_sign": {"agree": 5, "disagree": 0}, "on_each_pair's_order": {"agree": 0, "disagree": 4, "too_close_to_tell": 6}}, "HSE06-D3(BJ) against r²SCAN+rVV10": {"on_each_member's_sign": {"agree": 5, "disagree": 0}, "on_each_pair's_order": {"agree": 0, "disagree": 0, "too_close_to_tell": 10}, "mean_difference": -0.13, "mean_absolute_difference_as_percent_of_the_mean_size": 10.0, "mean_absolute_difference_in_changes_between_members_as_percent_of_their_mean_size": null}, "rev-vdW-DF2 against r²SCAN+rVV10": {"on_each_member's_sign": {"agree": 5, "disagree": 0}, "on_each_pair's_order": {"agree": 0, "disagree": 0, "too_close_to_tell": 10}, "mean_difference": 0.16, "mean_absolute_difference_as_percent_of_the_mean_size": 12.3, "mean_absolute_difference_in_changes_between_members_as_percent_of_their_mean_size": null}, "RPBE against r²SCAN+rVV10": {"on_each_member's_sign": {"agree": 5, "disagree": 0}, "on_each_pair's_order": {"agree": 0, "disagree": 0, "too_close_to_tell": 10}, "mean_difference": 0.588, "mean_absolute_difference_as_percent_of_the_mean_size": 45.3, "mean_absolute_difference_in_changes_between_members_as_percent_of_their_mean_size": null}}}, {"quantity": "the reaction energy, in eV", "methods_and_checks": ["Plane-wave PAW DFT on slabs in the DFT code, with no zero-point terms. A learned potential proposed the structures, r²SCAN+rVV10 converged them, and any other method is a single point on those. This sort of step missed our check against measurements. Against 3 measured activation energies of hydrides' and HCl's sticking on Si(001) and Ge(001), with zero-point terms added and the lowest of our mechanisms for each, r²SCAN+rVV10 was off by 0.33 eV on average (98% of their mean size), and too low in each. On the same structures the error was 0.26 eV (77%) in HSE06-D3(BJ), 0.21 eV (62%) in rev-vdW-DF2, 0.19 eV (57%) in RPBE. An apparent activation energy of sticking is only a rough measure of the saddle's energy from the gas. RPBE has no dispersion term, so can put a state that dispersion binds, as it does a large adsorbed molecule, far too high. The methods' agreement is therefore also counted without it."], "members": [{"member": "strained by −3.0% in its plane", "r²SCAN+rVV10": -2.31, "HSE06-D3(BJ)": -2.38, "rev-vdW-DF2": -2.08, "RPBE": -1.65}, {"member": "strained by −1.5% in its plane", "r²SCAN+rVV10": -2.35, "HSE06-D3(BJ)": -2.4, "rev-vdW-DF2": -2.11, "RPBE": -1.7}, {"member": "none", "r²SCAN+rVV10": -2.39, "HSE06-D3(BJ)": -2.42, "rev-vdW-DF2": -2.14, "RPBE": -1.74}, {"member": "strained by +1.5% in its plane", "r²SCAN+rVV10": -2.42, "HSE06-D3(BJ)": -2.45, "rev-vdW-DF2": -2.18, "RPBE": -1.8}, {"member": "strained by +3.0% in its plane", "r²SCAN+rVV10": -2.45, "HSE06-D3(BJ)": -2.47, "rev-vdW-DF2": -2.21, "RPBE": -1.84}], "agreement": {"margin": 0.03, "all methods but RPBE": {"on_each_member's_sign": {"agree": 5, "disagree": 0}, "on_each_pair's_order": {"agree": 6, "disagree": 0, "too_close_to_tell": 4}}, "all methods": {"on_each_member's_sign": {"agree": 5, "disagree": 0}, "on_each_pair's_order": {"agree": 6, "disagree": 0, "too_close_to_tell": 4}}, "HSE06-D3(BJ) against r²SCAN+rVV10": {"on_each_member's_sign": {"agree": 5, "disagree": 0}, "on_each_pair's_order": {"agree": 6, "disagree": 0, "too_close_to_tell": 4}, "mean_difference": -0.04, "mean_absolute_difference_as_percent_of_the_mean_size": 1.7, "mean_absolute_difference_in_changes_between_members_as_percent_of_their_mean_size": 34.3}, "rev-vdW-DF2 against r²SCAN+rVV10": {"on_each_member's_sign": {"agree": 5, "disagree": 0}, "on_each_pair's_order": {"agree": 6, "disagree": 0, "too_close_to_tell": 4}, "mean_difference": 0.24, "mean_absolute_difference_as_percent_of_the_mean_size": 10.1, "mean_absolute_difference_in_changes_between_members_as_percent_of_their_mean_size": 11.4}, "RPBE against r²SCAN+rVV10": {"on_each_member's_sign": {"agree": 5, "disagree": 0}, "on_each_pair's_order": {"agree": 8, "disagree": 0, "too_close_to_tell": 2}, "mean_difference": 0.638, "mean_absolute_difference_as_percent_of_the_mean_size": 26.8, "mean_absolute_difference_in_changes_between_members_as_percent_of_their_mean_size": 37.1}}}]}